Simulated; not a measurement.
{"formula": "Sr2YPaP4", "space_group": "P2/m", "property": "refractive index and optical absorption", "method": {"name": "r²SCAN+rVV10 by independent particles, moved to HSE06's gap, without excitons, local fields, phonons or spin–orbit coupling", "program": "dft", "known_error": "In our tests on 54 crystals with direct gaps over 1.2 eV, it missed the refractive index measured below the gap by 3% on average, while Abbe numbers were about a quarter too high, and absorption near the edge was often only half the measured."}, "notes": ["If p, d or f levels of Pa form a band edge, spin–orbit coupling mixes them, which can brighten a weak or forbidden transition, though not one that parity forbids, and can shrink the spread between polarisations. r²SCAN+rVV10 misplaces the f levels of Pa, so the transitions from or to them are unreliable.", "The onsets share the error of HSE06's gap. In our three tests on gaps that end in an empty f level, HSE06 without spin–orbit coupling lay 0 to 1.1 eV above the measured optical gap.", "The remaining notes are on the crystal's structure and ground state.", "Few compounds of Pa have been made, so a missing competing phase is likelier than usual."], "caution": "The crystal's structure or ground state is in some doubt; see the notes after the results.", "values": {"refractive_index_at_long_wavelengths": 3.36, "electronic_permittivity": 11.3, "refractive_index_at_589_nm": 3.61, "refractive_index_at_589_nm_by_polarisation": {"perpendicular to the ab plane": 3.33, "along b": 3.73, "along a": 3.77}, "birefringence_at_long_wavelengths": 0.251, "birefringence_at_589_nm": 0.439, "abbe_number": null, "onset_of_direct_absorption_at_1_per_μm_eV": 0.96, "onset_above_band_gap_eV": 0.19, "onset_of_direct_absorption_at_10_per_μm_eV": 1.59, "direct_absorption_at_589_nm_per_μm": 34, "efficiency_of_an_ideal_solar_cell_0.5_μm_thick_by_direct_absorption_percent": 22.0}, "structure": {"cell": {"a": 7.118, "b": 4.158, "c": 7.325, "beta": 108.92}, "sites": [["Sr", "1a", 0, 0, 0], ["Sr", "1e", 0.5, 0.5, 0], ["Y", "1f", 0, 0.5, 0.5], ["Pa", "1g", 0.5, 0, 0.5], ["P", "2m", 0.2502, 0, 0.7182], ["P", "2n", 0.2687, 0.5, 0.284]], "relaxed_in": "r²SCAN+rVV10", "starting_structure": "a calculated one from the Alexandria database"}, "ground_state": {"method": "r²SCAN+rVV10", "program": "dft", "energy_above_hull_meV_per_atom": 8, "magnetic_order": "none"}, "notes_on_the_results": {"notes": ["Every transition is moved up by 0.20 eV, which makes the least direct gap 0.83 eV, as in HSE06. The band gap in HSE06 is 0.77 eV, and without phonons nothing is absorbed between the two.", "The transition across r²SCAN+rVV10's least direct gap, at Γ, is weak: its Kane energy 2|p|²/m is 0.29 eV, as a mean over polarisations. The first transition at that point whose mean Kane energy is 1 eV or more lies 0.64 eV higher.", "Some polarisation reaches 1 per μm at 0.91 eV, and at 1.48 eV all of them do, a spread of 0.57 eV. The first polarisation lies along b and the last at 23° from c, 90° apart.", "Up to 8 eV, the mean ε₂, smoothed by 0.1 eV, has peaks of 11 at 2.5 eV and 8.9 at 5.7 eV.", "Light of 589 nm lies above the direct gap, so the index there is the real part of a complex one, which we haven't tested and which can change fast with the wavelength. The mean index doesn't rise from 656 nm to 486, where it is 3.98 and 3.20, so it has no Abbe number.", "Sunlight (AM1.5G) offers 56.2 mA/cm² above the band gap of 0.77 eV, of which a film 500 nm thick on a mirror, with no reflection at its front, absorbs 48.8 by direct transitions. With only the radiative loss of a perfect absorber with that gap, a film's efficiency would be 22.0%.", "The remaining notes are on the crystal's structure and ground state.", "At its size, the gap in r²SCAN+rVV10 is typically 20 to 40% too narrow, by our tests, and can be under half the real one."]}, "run_times": {"this_property": ["HSE06 single point with band energies (8 atoms, 80 k-points, bands at 3 k-points): 2.5 min on 16 vCPUs (Intel Xeon).", "r²SCAN+rVV10 single point with independent-particle optics (8 atoms, 150 k-points, 97 bands, k·p interpolation between the k-points): 82 s on 4 vCPUs (Intel Xeon).", "r²SCAN+rVV10 single point with independent-particle optics (8 atoms, 150 k-points, 1 k-point for the optics, 40 empty bands): 43 s on 4 vCPUs (Intel Xeon).", "Together these used 49 vCPU-minutes."]}}